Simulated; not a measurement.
{"formula": "EuCuO2", "space_group": "R-3m", "property": "optical response and colour of a metal", "method": {"name": "r²SCAN+U (U = 3 eV on Cu)", "program": "dft", "known_error": "In our tests on 21 metals, its reflectance near 633 nm missed the measured one by 4 percentage points in the median, but by 19 to 28 in copper, TiN and AuAl₂, and in an earlier test by 38 in VN."}, "notes": ["The spectrum is that of independent particles, without local fields or spin–orbit coupling. The free electrons' damping isn't calculated, but taken as 0.1 eV. The transitions between bands are smeared by 0.1 eV, and their lifetimes, which would smooth peaks and dips, are left out.", "A reflectance is a flat surface's at normal incidence, and the colour is that of its mirror reflection in daylight. They and ε are means over polarisations. The film is free-standing and has that mean ε, and the sunlight is AM1.5G. The sphere is far smaller than the wavelength, and a value for a range is a mean over photon energy. The dip is the lowest clear local minimum from 390 to 750 nm, and its place is only rough.", "The remaining notes are on the crystal's structure and ground state.", "r²SCAN can make the volume of a compound of divalent Eu 5% too small. It also binds trivalent Eu too weakly, by about 0.6 eV for each Eu atom beyond its usual error, in our test against measurement.", "r²SCAN+U can choose the wrong magnetic order, or give one to a crystal that really has none."], "caution": "Some of these results are doubtful; see the notes after them.", "values": {"unscreened_plasma_energy_of_free_electrons_eV": null, "polarisation_of_plasmon_and_onset": "none, as they are those of the mean ε", "lowest_plasmon_eV": null, "interband_onset_eV": 0.65, "reflectance_percent": {"450 nm": 14, "550 nm": 10, "633 nm": 9, "650 nm": 10}, "permittivity_at_633_nm": {"ε1": 2.9, "ε2": 1.1}, "dip_in_reflectance": {"wavelength_nm": 630, "reflectance_percent": 9}, "interband_ε2": {"0.5 eV": 0.19, "0.75 eV": 4.4, "1 eV": 2.6, "1.25 eV": 1.3, "1.5 eV": 5.1, "2 eV": 0.88, "3 eV": 0.04, "5 eV": 2.2}, "colour_CIELAB": {"L*": 39, "a*": 2, "b*": -9, "C*": 9}, "sunlight_absorbed_by_an_opaque_piece_percent": 83, "daylight_through_a_10_nm_film_percent": 92, "width_of_hyperbolic_range_eV": 0.0, "absorption_of_a_small_sphere_in_water_um2_per_um3": {"400 to 700 nm": 2.5, "700 to 1350 nm": 6.0}, "mean_interband_ε2_from_800_to_2500_nm": 2.8}, "structure": {"cell": {"a": 3.651, "c": 16.978}, "sites": [["Eu", "3a", 0, 0, 0], ["Cu", "3b", 0, 0, 0.5], ["O", "6c", 0, 0, 0.3934]], "relaxed_in": "r²SCAN+U (U = 3 eV on Cu)", "starting_structure": "a measured one from the Crystallography Open Database"}, "ground_state": {"method": "r²SCAN+U", "program": "dft", "energy_above_hull_meV_per_atom": 0, "magnetic_order": "ferromagnetic", "kind_of_order_is_decided_in_this_method": false}, "notes_on_the_results": {"notes": ["In this method it is a semimetal, whose few free carriers depend on how the Fermi level is smeared. Their plasma energy comes out about 0.4 eV, which is too rough to count as a value, and the plasmon gets none either.", "Up to 8 eV, the mean ε₂ of the transitions between bands has 5 peaks, of which the lowest in energy and the most prominent are 6.1 at 0.8 eV, 5.2 at 1.5 eV, 6.6 at 4.2 eV and 4.0 at 5.4 eV. It first reaches 1 at 0.65 eV.", "Between 0.5 and 5 eV, a small sphere of it in water absorbs with its most prominent peak at 4.76 eV, where its cross-section for each volume is 49 μm² per μm³ and ε is 0.89 + 3.9i for the polarisation that absorbs most. The sphere's plasmon needs ε₁ near −3.5 and a small ε₂.", "From 1.56 eV to 1.70 eV, ε₁ is negative for one polarisation and positive for another. But to count as hyperbolic it has to be larger in size than ε₂ in both, and no such range is 0.05 eV wide. Within that stretch it comes nearest at 1.64 eV, where ε is 4.1 + 1.8i across c and −1.3 + 4.4i along c.", "r²SCAN+U puts the filled d bands of Cu too high, so any transitions from them begin too low, in a true metal by some tenths of an eV. These are the figures of the magnetic order that is given, and can change much with that order. The plasma energy and colour can be far off if the moments are false. r²SCAN+U misplaces the f levels of Eu, so the transitions from or to them are unreliable.", "The remaining notes are on the crystal's structure and ground state.", "Its Eu has a moment of about 6 μB, which marks it as trivalent, or nearly so. The real trivalent ion has no moment in its ground state, since its orbital moment, which is left out here, cancels its spin. r²SCAN+U also puts its one empty majority-spin 4f level at or just above the Fermi level, which closes any real gap or makes it far too narrow.", "The magnetic order is undecided, since the lowest states are too close to rank with confidence.", "The gap depends on the order: in r²SCAN+U and on the same k-points, another state, with opposed spins and no net moment, has a gap of 0.28 eV.", "r²SCAN puts europium's filled 4f states too high, which often closes a gap, and then makes its magnetic order unreliable. In that functional the crystal's electrons nearly fill whole bands, so the real one may well be a semiconductor."]}, "run_times": {"this_property": ["r²SCAN+U single point with independent-particle optics (4 atoms, 4,000 k-points, 33 empty bands, spin-polarised): 13 min on 16 vCPUs (AMD EPYC)."]}}